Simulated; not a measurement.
{"formula": "PrAsTe", "space_group": "Pnma", "property": "effective masses", "method": {"name": "r²SCAN+rVV10 without spin–orbit coupling or phonons, as the bare bands' conductivity masses, averaged over each edge's carriers at 300 K", "program": "Our DFT code and BoltzTraP2 26.3.1"}, "notes": ["A carrier's mass is the harmonic mean over directions.", "The distance to the next band is the least at one k-point, among the states within 0.1 eV of the edge.", "Spin–orbit coupling on its heavy atoms can change the masses markedly.", "Real 4f levels, which are left out, can lie within the gap, and then take the place of a band edge.", "Coordinates of k are in the reciprocal axes of the conventional cell.", "The remaining notes are on the crystal's structure and ground state.", "Pr is calculated as trivalent, with its 4f electrons held in the core, so their moment and levels are left out. Its PAW file is pslibrary's, regenerated with an added f projector that was set by agreement with VASP.", "Without spin–orbit coupling, a narrow gap in r²SCAN+rVV10 of a compound of Sb, Te, Hg or Tl can be too wide as well as too narrow.", "The ground state's values with spin–orbit coupling are our DFT code's without it, plus the changes that VASP finds in r²SCAN, since our DFT code can't add it with our PAW files that hold 4f electrons in the core."], "caution": "Some of these results are doubtful; see the notes after them.", "values": {"electron_mass_mₑ": 0.2, "electron_masses_by_direction_mₑ": {"along b": 0.19, "along a": 0.2, "along c": 0.2}, "electron_density_of_states_mass_mₑ": 0.31, "effective_density_of_conduction_states_at_300_K_per_cm3": 4.4e+18, "conduction_bottom_at": "zone-boundary point k = (0.5, 0, 0.5)", "distance_to_the_next_conduction_band_eV": 0.0, "hole_mass_mₑ": 0.37, "hole_masses_by_direction_mₑ": {"along a": 0.24, "along b": 0.33, "along c": 1.1}, "hole_density_of_states_mass_mₑ": 1.1, "effective_density_of_valence_states_at_300_K_per_cm3": 2.9e+19, "valence_top_at": "near k = (0.31, 0, 0.04)", "distance_to_the_next_valence_band_eV": 0.0}, "structure": {"cell": {"a": 7.792, "b": 4.141, "c": 10.254}, "sites": [["Pr", "4c", 0.2258, 0.25, 0.1579], ["As", "4c", 0.0908, 0.25, 0.4617], ["Te", "4c", 0.0904, 0.25, 0.8516]], "relaxed_in": "r²SCAN+rVV10", "starting_structure": "a measured one from the Crystallography Open Database"}, "ground_state": {"method": "r²SCAN+rVV10", "program": "our DFT code", "energy_above_hull_meV_per_atom": 0, "magnetic_order_without_4f_moments": "none"}, "notes_on_the_results": {"notes": ["Two bands meet at the conduction bottom.", "The gap of these bands, 0.24 eV, is well under HSE06's with spin–orbit coupling, 0.40, so a light band's mass is probably too light.", "The remaining notes are on the crystal's structure and ground state.", "Learned potentials relaxed some other structures of this formula and put them higher, and DFT didn't calculate them, so one may still be lower.", "The ground state's band edges weren't searched for again with spin–orbit coupling, so its gap with that may be too wide."], "on_the_method": {"known_error": "These bands' gap is far from HSE06's, which our tests don't cover, and a light band's mass can then be off by a factor of two or more."}}, "run_times": {"this_property": ["Our DFT code, r²SCAN+rVV10 single point with band energies, 6 runs (12 atoms, 72 k-points): from 9 s (bands at 40 k-points) to 41 s (bands at 320 k-points) on 16 vCPUs (AMD EPYC), summing to 2.5 min.", "Our DFT code, r²SCAN+rVV10 single point with band energies (12 atoms, 72 k-points, bands at 1 k-point): 15 s on 4 vCPUs (AMD EPYC).", "BoltzTraP2, band interpolation and Boltzmann transport (12 atoms, 4 bands, 623 irreducible k-points): 14 s on 4 vCPUs (AMD EPYC).", "Together these used 41 vCPU-minutes."]}}